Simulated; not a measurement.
{"formula": "La2CoGa2", "space_group": "C2/m", "property": "magnetic ground state among collinear orders", "method": {"name": "r²SCAN", "program": "dft", "known_error": "On metals of V to Ni other than oxides and halides in our tests, it told rightly whether a magnet has a net moment or is an antiferromagnet in 82 of 96, made strong magnets' net moments 14% too large on average, and gave moments to 13 of 22 that have no magnetic order. Its competing phases and elements may have used any of our builds. Put on one zero, their energies agreed within 0.13 meV per atom in nine of ten, but about one magnetic run in fifty ended in another state."}, "notes": ["The moments are spins alone, and a site's is that within a sphere whose radius is about 0.4 of its atom's shortest bond.", "A label such as La2 counts that element's sites, in the structure's order.", "r²SCAN puts the magnetic metals Cr, Fe and Co too low in energy beside many of their compounds, so one that has been made can seem unstable, most of all where that element is among its competing phases.", "Plain r²SCAN's moments in the antiferromagnetic metals that we tested were about right where the measured ones are large, but 1 to 2 μB too high where those are about 2 μB or less. Plain r²SCAN also gives moments, small or large, to many metals that have no magnetic order."], "caution": "Some of these results are doubtful; see the notes after them.", "values": {"magnetic_order": "antiferromagnetic", "kind_of_order_is_decided_in_this_method": true, "net_moment_μB_per_formula_unit": 0.0, "site_moments_μB": {"La2": [0.05, -0.05], "Co": [1.56, -1.56]}, "list_of_orders": [{"order": "the ground state's order (spins opposed in half of the Co–Co pairs at 3.37 Å, none at 4.89 Å, none at 6.62 Å and all at 7.11 Å)", "energy_meV_per_magnetic_atom": -30}, {"order": "spins opposed in half of the Co–Co pairs at 3.37 Å, none at 4.89 Å, all at 6.62 Å and all at 7.11 Å", "energy_meV_per_magnetic_atom": -28}, {"order": "spins opposed in all of the Co–Co pairs at 3.37 Å, all at 4.89 Å, all at 6.62 Å and all at 7.11 Å", "energy_meV_per_magnetic_atom": -26}, {"order": "spins opposed in half of the Co–Co pairs at 3.37 Å, all at 4.89 Å, none at 6.62 Å and all at 7.11 Å", "energy_meV_per_magnetic_atom": -24}, {"order": "parallel spins", "energy_meV_per_magnetic_atom": 0}]}, "structure": {"cell": {"a": 10.587, "b": 4.604, "c": 10.367, "beta": 115.11}, "sites": [["La", "4i", 0.0924, 0, 0.3921], ["La", "4i", 0.3306, 0, 0.8248], ["Co", "4i", 0.3421, 0, 0.1174], ["Ga", "4i", 0.0937, 0, 0.9409], ["Ga", "4i", 0.3843, 0, 0.3717]], "relaxed_in": "r²SCAN", "starting_structure": "a calculated one from the Alexandria database"}, "ground_state": {"method": "r²SCAN", "program": "dft", "energy_above_hull_meV_per_atom": 87}, "notes_on_the_results": {"notes": ["By their coarse meshes of k-points, the list's energies can be several meV off.", "Spins are opposed in half of the Co–Co pairs at 3.32 Å and in all at 4.60 Å.", "This is the lowest state found from 15 collinear starts. The list's distances and energies, per Co, are from rougher runs with fewer k-points, on the structure relaxed from parallel spins. With the two compared states relaxed and with the full k-points, this state lies 41 meV per Co below parallel spins. The list leaves out further states, from −23 up.", "In its magnetic order, a distortion shifts atoms by up to 0.05 Å, which is averaged out in the structure that is given."]}}